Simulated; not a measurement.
{"formula": "PdSe2", "space_group": "C2/m", "property": "plasma frequency and Fermi velocity", "method": {"name": "r²SCAN", "program": "The DFT code and BoltzTraP2 26.3.1", "known_error": "In our tests on 28 metals, its plasma frequencies missed the measured ones by 13% in the median and were mostly too high, most of all in the magnets Fe and FeSn, at 1.7 and 2.6 times the measured."}, "notes": ["BoltzTraP2 interpolated the bands from 2286 irreducible k-points. The sums over the Fermi surface are at 300 K, without spin–orbit coupling. The plasma frequency is Drude's, unscreened. All electrons are taken to have one mean free path λ, which isn't calculated. Correlations that make electrons heavier are left out."], "caution": "The crystal's structure or ground state is in some doubt; see the notes after the results.", "structure": {"cell": {"a": 19.896, "b": 3.784, "c": 4.93, "beta": 90.29}, "sites": [["Pd", "2a", 0, 0, 0], ["Pd", "4i", 0.3365, 0, 0.4675], ["Se", "4i", 0.1261, 0, 0.8349], ["Se", "4i", 0.2102, 0, 0.2493], ["Se", "4i", 0.4625, 0, 0.6876]], "relaxed_in": "r²SCAN", "starting_structure": "a calculated one from the Open Quantum Materials Database"}, "values": {"plasma_frequency_eV": 3.09, "rms_fermi_velocity_1e5_m_per_s": 3.87, "resistivity_times_mean_free_path_1e-16_ohm_m2": 22.0, "lowest_plasma_frequency_eV": 2.45, "highest_plasma_frequency_eV": 3.62, "resistivity_times_mean_free_path_along_best_axis_1e-16_ohm_m2": 15.8, "resistivity_times_mean_free_path_along_worst_axis_1e-16_ohm_m2": 32.5}, "ground_state": {"method": "r²SCAN", "program": "dft", "energy_above_hull_meV_per_atom": 44, "magnetic_order": "none"}, "notes_on_the_results": {"notes": ["The plasma frequency is 3.62 eV at 25° from [101], 3.09 along b and 2.45 at 37° from [10−1], with a root mean square of 3.09. On their own k-mesh, these sums have 0.50 states per eV and atom at the Fermi level.", "The resistivity times λ is 15.8 × 10⁻¹⁶ Ω m² at 19° from [101], 23.5 along b and 32.5 at 33° from c, with a harmonic mean of 22.0.", "The remaining notes are on the crystal's structure and ground state.", "The crystal lies 44 meV per atom above another structure of this formula, a measured one (COD 1539273) in space group Pbca."]}, "run_times": {"this_property": ["r²SCAN single point with band energies, 8 runs (9 atoms, 288 k-points): from 13 s (bands at 111 k-points) to 37 s (bands at 1,143 k-points) on 16 vCPUs (AMD EPYC), summing to 3.3 min.", "BoltzTraP2, band interpolation and Boltzmann transport, 4 runs (9 atoms, 4 bands): from 3 s (111 irreducible k-points) to 19 s (2,286 irreducible k-points) on 4 vCPUs (Intel Xeon), summing to 29 s.", "Together these used 54 vCPU-minutes."]}}